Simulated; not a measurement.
{"material": "amorphous SiO₂/largely crystalline HfO₂ with an oxide layer of 50% Ta and 50% Tl", "family": "dipole layers between amorphous silica and largely crystalline hafnia", "design": {"dopant": "Tl", "codopant": "Ta", "share": 50}, "added_cations_1e14_per_cm2": {"Ta": 3.63, "Tl": 3.63}, "method": "Learned potentials made this structure. NEP89 quenched the two films, and PET-MAD relaxed them, and then, with every mass set to 25 u, melted the middle of the stack at 5000 K, held it at 3200 K for 4.5 ps, cooled it to 1400 K in 9 ps and then to 100 K, and relaxed it. r²SCAN at 500 eV (PAW, Γ point, dipole correction) then relaxed it for up to 12 steps, towards 0.12 eV/Å. Atoms tagged 0 stayed where the potentials put them, and those tagged 2 moved as one body. The undoped stacks' and crystalline oxides' values were calculated beforehand in the DFT code, with the same PAW files. A threshold shift is the vacuum step of a blank, which is the same stack with a layer of HfO₂, less this stack's.", "check_against_measurements": "This method missed its check: for six elements, differences between mean shifts were 0.32 V off, where 0.25 was allowed and predicting no change gives 0.44. That supports a large change's direction, and not its size. The other quantities are unchecked. No measured shift was compared for Tl.", "limits": "There is no silicon channel, gate metal or fixed charge, and the layer was put at the interface by hand. The potentials have no explicit long-range electrostatics. PET-MAD's energies favour large dipoles more than r²SCAN's do, so it probably exaggerates differences between layers. The slab's free faces can set its gap. The melt's height is fixed by an assumed volume for each oxide, which the added thickness mostly repeats.", "note": "This is one small glass. Its step scatters from glass to glass by 0.6 to 1.2 V, depending on the layer, so only the mean of many is a prediction. A state's shares are as the DFT code divides it among the atoms, and another division would give other shares.", "zero_of_the_shifts": "The blank only adds HfO₂ to HfO₂, which should shift nothing, yet its vacuum step lies 0.26 ± 0.05 V from that of the stack with no layer, for an unknown cause. So the zero of these shifts is unsure by about that much, and those from the blank were mostly more negative than the measured ones.", "threshold_shift_of_all_cells_V": {"mean": -0.627, "standard_error": 0.073, "cells": 128, "mean_from_the_stack_with_no_layer": -0.362}, "r2SCAN": {"vacuum_step_hafnia_less_silica_eV": -1.569, "slab_gap_eV": 3.027, "highest_filled_state_shares": {"Si": 0.03, "O": 0.64, "Hf": 0.0, "Tl": 0.32, "Ta": 0.01}, "lowest_empty_state_shares": {"Si": 0.01, "O": 0.38, "Hf": 0.05, "Tl": 0.05, "Ta": 0.5}, "threshold_shift_V": -0.037, "largest_force_left_eV_per_angstrom": 0.104, "dopants": {"Ta": {"effective_coordination_number": 4.37, "oxygen_bond_angstrom": 1.895, "share_of_its_oxygens_on_Si": 0.38, "share_of_its_oxygens_on_Hf": 0.44}, "Tl": {"effective_coordination_number": 3.73, "oxygen_bond_angstrom": 2.642, "share_of_its_oxygens_on_Si": 0.4, "share_of_its_oxygens_on_Hf": 0.53}}, "Si_O_Si_bridges": 43, "oxygens_on_one_Si": 10, "O_O_bonds": 0}, "structure_from_the_learned_potentials": {"cell_angstrom": [10.5, 10.5, 30.0], "elements": "Si Si O O Si O O Si O Si Si Si O O O O Si Si O O O O Si O O O O O Si O Si O O O O O Si O Si O Si O O O O O O O O O Si O Si Si Si Si O Si O O O O O Si Si O O O O O O Si O Hf O Hf O O O O O O O O O Hf O Hf Hf O O O O O O Hf Hf O Hf Hf O O O O O O Hf Hf O Hf Hf Hf O O Hf O Hf O O Hf O Hf O O Hf Hf O Hf O O O O O O Hf O O O O Hf O Hf O O Tl Ta Ta Ta O O O O O O Tl O Ta O Tl Tl O O O O", "tags": "01100001000110100010110101011010010101101011100000010111000111101101010122212111112121121221121211112112222111212221222222221211222111221122111111111111111111111111", "positions_angstrom": [[4.136, 7.156, 6.619], [7.424, 9.576, 12.27], [8.3, 2.13, 13.956], [8.192, 3.64, 8.937], [0.783, 10.255, 6.271], [3.46, 0.611, 9.303], [5.888, 6.121, 8.837], [3.985, 6.286, 11.928], [10.328, 5.417, 8.215], [1.398, 2.364, 6.764], [1.23, 7.497, 6.19], [7.103, 2.938, 13.152], [7.826, 8.165, 11.504], [1.045, 3.868, 6.34], [2.7, 2.844, 10.435], [9.166, 0.664, 9.136], [3.33, 0.616, 7.695], [4.938, 7.411, 9.234], [7.666, 3.336, 11.678], [4.761, 0.127, 7.156], [5.837, 1.895, 12.997], [8.712, 4.635, 16.065], [5.347, 4.935, 7.815], [3.677, 0.778, 11.784], [4.253, 4.158, 8.724], [6.289, 10.434, 11.391], [7.31, 9.97, 7.372], [1.247, 6.35, 10.186], [8.985, 7.122, 11.055], [4.71, 5.647, 6.499], [8.645, 3.903, 10.49], [0.608, 2.029, 8.145], [0.932, 1.259, 5.635], [1.073, 0.851, 10.49], [3.703, 7.352, 8.177], [4.144, 4.783, 11.303], [5.804, 9.42, 7.44], [5.259, 2.42, 10.516], [10.143, 5.21, 16.598], [8.168, 1.87, 6.99], [10.419, 1.631, 9.583], [9.794, 10.191, 6.867], [6.886, 9.253, 13.74], [8.793, 0.018, 12.442], [2.464, 6.654, 12.431], [0.265, 6.257, 5.746], [1.03, 7.616, 7.819], [5.348, 8.243, 6.372], [2.071, 10.156, 7.289], [5.714, 8.797, 8.944], [7.937, 3.423, 7.363], [9.952, 2.899, 10.49], [8.584, 0.428, 7.614], [2.653, 1.218, 10.553], [4.134, 3.585, 10.224], [0.997, 6.149, 11.808], [6.418, 3.913, 7.187], [10.377, 4.962, 6.653], [2.784, 7.264, 5.762], [4.48, 7.332, 10.784], [10.236, 7.207, 12.116], [0.621, 4.728, 12.326], [9.462, 10.453, 15.104], [0.256, 6.779, 8.984], [5.289, 1.202, 11.629], [8.66, 5.517, 10.812], [2.973, 2.084, 7.066], [9.51, 7.611, 9.584], [0.846, 8.879, 5.419], [0.411, 6.098, 15.422], [8.918, 4.305, 6.408], [9.318, 0.857, 13.736], [3.495, 0.377, 24.516], [10.115, 7.374, 23.053], [5.981, 2.125, 22.753], [8.223, 5.482, 20.546], [5.979, 5.624, 22.76], [4.325, 7.389, 20.924], [5.008, 2.048, 18.916], [5.177, 0.54, 16.931], [4.396, 5.868, 18.856], [9.729, 6.183, 17.85], [0.73, 9.123, 22.761], [1.658, 7.661, 17.368], [0.728, 5.625, 22.766], [0.37, 7.329, 19.062], [2.169, 3.667, 20.696], [2.202, 2.125, 24.145], [5.724, 0.132, 18.851], [8.744, 3.873, 24.522], [8.704, 2.13, 22.557], [6.951, 8.924, 18.778], [9.8, 0.204, 20.934], [3.457, 2.132, 22.561], [0.645, 0.248, 17.226], [10.115, 3.874, 23.05], [3.603, 2.245, 20.346], [6.077, 3.233, 16.834], [0.918, 3.711, 19.119], [8.534, 2.334, 20.383], [5.98, 9.124, 22.758], [10.305, 2.012, 19.209], [7.338, 3.822, 20.967], [3.456, 9.122, 22.564], [3.493, 3.874, 24.519], [8.702, 5.624, 22.565], [2.201, 5.623, 24.15], [3.312, 9.304, 20.521], [1.532, 5.754, 19.497], [8.337, 9.099, 20.364], [2.201, 9.123, 24.148], [0.53, 0.118, 19.291], [8.744, 0.377, 24.512], [8.742, 7.374, 24.523], [7.45, 9.123, 24.146], [9.721, 7.26, 20.768], [10.118, 0.375, 23.044], [6.302, 3.873, 24.571], [3.452, 5.624, 22.563], [7.452, 2.125, 24.142], [3.492, 7.374, 24.518], [4.868, 0.375, 23.047], [6.305, 0.376, 24.571], [1.052, 3.873, 24.577], [3.354, 5.426, 20.449], [7.45, 5.623, 24.148], [6.475, 4.165, 13.998], [4.147, 2.32, 16.99], [1.055, 0.375, 24.571], [1.052, 7.376, 24.581], [6.302, 7.375, 24.574], [2.275, 0.612, 20.198], [7.454, 0.617, 19.954], [9.668, 9.088, 18.856], [4.864, 3.874, 23.046], [8.704, 9.12, 22.563], [2.672, 2.734, 18.398], [1.554, 8.758, 19.855], [0.73, 2.126, 22.758], [4.865, 7.372, 23.047], [0.416, 1.311, 13.817], [5.697, 7.309, 19.303], [7.129, 7.338, 20.788], [9.891, 4.107, 20.697], [2.108, 3.304, 13.336], [1.869, 7.296, 15.638], [5.086, 5.212, 14.89], [1.107, 0.329, 15.445], [8.199, 3.408, 18.565], [4.731, 0.329, 20.846], [6.185, 5.904, 16.201], [1.649, 9.07, 14.912], [4.898, 6.269, 13.259], [4.632, 3.93, 20.957], [4.701, 9.697, 14.658], [4.008, 3.851, 15.544], [7.284, 4.5, 17.348], [0.621, 4.084, 17.144], [8.27, 8.032, 15.305], [8.118, 1.068, 16.876], [7.098, 5.821, 18.765], [4.431, 9.018, 18.893], [3.508, 6.531, 15.433], [2.664, 1.284, 15.715]]}, "structure_after_r2SCAN": {"cell_angstrom": [10.5, 10.5, 30.0], "elements": "Si Si O O Si O O Si O Si Si Si O O O O Si Si O O O O Si O O O O O Si O Si O O O O O Si O Si O Si O O O O O O O O O Si O Si Si Si Si O Si O O O O O Si Si O O O O O O Si O Hf O Hf O O O O O O O O O Hf O Hf Hf O O O O O O Hf Hf O Hf Hf O O O O O O Hf Hf O Hf Hf Hf O O Hf O Hf O O Hf O Hf O O Hf Hf O Hf O O O O O O Hf O O O O Hf O Hf O O Tl Ta Ta Ta O O O O O O Tl O Ta O Tl Tl O O O O", "tags": "01100001000110100010110101011010010101101011100000010111000111101101010122212111112121121221121211112112222111212221222222221211222111221122111111111111111111111111", "positions_angstrom": [[4.136, 7.156, 6.619], [7.364, 9.593, 12.136], [8.285, 2.082, 13.881], [8.192, 3.64, 8.937], [0.783, 10.255, 6.271], [3.46, 0.611, 9.303], [5.888, 6.121, 8.837], [3.922, 6.302, 11.902], [10.328, 5.417, 8.215], [1.398, 2.364, 6.764], [1.23, 7.497, 6.19], [7.09, 2.902, 13.087], [7.754, 8.153, 11.416], [1.045, 3.868, 6.34], [2.647, 2.827, 10.388], [9.166, 0.664, 9.136], [3.33, 0.616, 7.695], [4.938, 7.411, 9.234], [7.658, 3.301, 11.624], [4.761, 0.127, 7.156], [5.835, 1.845, 12.962], [8.684, 4.574, 15.734], [5.347, 4.935, 7.815], [3.643, 0.777, 11.775], [4.253, 4.158, 8.724], [6.229, 10.445, 11.268], [7.31, 9.97, 7.372], [1.241, 6.377, 10.195], [8.94, 7.127, 11.007], [4.71, 5.647, 6.499], [8.655, 3.899, 10.479], [0.608, 2.029, 8.145], [0.932, 1.259, 5.635], [1.054, 0.815, 10.475], [3.703, 7.352, 8.177], [4.014, 4.801, 11.28], [5.804, 9.42, 7.44], [5.208, 2.458, 10.528], [10.119, 5.117, 16.287], [8.168, 1.87, 6.99], [10.419, 1.624, 9.577], [9.794, 10.191, 6.867], [6.849, 9.304, 13.617], [8.737, 0.026, 12.267], [2.41, 6.68, 12.462], [0.265, 6.257, 5.746], [1.03, 7.616, 7.819], [5.348, 8.243, 6.372], [2.071, 10.156, 7.289], [5.714, 8.797, 8.944], [7.937, 3.423, 7.363], [9.968, 2.901, 10.479], [8.584, 0.428, 7.614], [2.625, 1.202, 10.539], [4.069, 3.595, 10.213], [0.941, 6.187, 11.804], [6.418, 3.913, 7.187], [10.377, 4.962, 6.653], [2.784, 7.264, 5.762], [4.427, 7.346, 10.769], [10.182, 7.25, 12.08], [0.535, 4.773, 12.31], [9.455, 10.356, 14.903], [0.256, 6.779, 8.984], [5.246, 1.204, 11.592], [8.638, 5.516, 10.796], [2.973, 2.084, 7.066], [9.49, 7.604, 9.547], [0.846, 8.879, 5.419], [0.417, 6.011, 15.146], [8.918, 4.305, 6.408], [9.288, 0.81, 13.58], [3.39, 0.308, 24.234], [10.01, 7.305, 22.77], [5.876, 2.056, 22.47], [8.144, 5.402, 20.273], [5.874, 5.555, 22.478], [4.24, 7.32, 20.639], [4.931, 1.98, 18.649], [5.212, 0.528, 16.656], [4.328, 5.796, 18.58], [9.674, 6.052, 17.566], [0.625, 9.054, 22.478], [1.535, 7.63, 17.083], [0.622, 5.556, 22.484], [0.293, 7.26, 18.77], [2.07, 3.592, 20.405], [2.097, 2.056, 23.862], [5.663, 0.073, 18.591], [8.638, 3.804, 24.239], [8.599, 2.061, 22.275], [6.884, 8.859, 18.498], [9.711, 0.121, 20.657], [3.352, 2.063, 22.278], [0.639, 0.182, 16.982], [10.01, 3.806, 22.767], [3.509, 2.176, 20.066], [6.014, 3.305, 16.604], [0.826, 3.641, 18.834], [8.454, 2.267, 20.112], [5.875, 9.055, 22.475], [10.23, 1.934, 18.947], [7.246, 3.746, 20.678], [3.35, 9.054, 22.282], [3.388, 3.805, 24.237], [8.596, 5.554, 22.282], [2.096, 5.554, 23.867], [3.234, 9.23, 20.231], [1.449, 5.684, 19.208], [8.263, 9.015, 20.077], [2.096, 9.054, 23.866], [0.454, 0.044, 19.024], [8.639, 0.308, 24.229], [8.637, 7.305, 24.24], [7.345, 9.054, 23.863], [9.63, 7.191, 20.476], [10.013, 0.306, 22.762], [6.197, 3.804, 24.288], [3.347, 5.554, 22.28], [7.347, 2.056, 23.859], [3.387, 7.304, 24.235], [4.763, 0.306, 22.764], [6.2, 0.307, 24.288], [0.947, 3.804, 24.294], [3.266, 5.36, 20.16], [7.345, 5.554, 23.865], [6.454, 4.144, 13.892], [4.093, 2.284, 16.737], [0.95, 0.306, 24.288], [0.947, 7.307, 24.298], [6.197, 7.306, 24.291], [2.194, 0.531, 19.922], [7.374, 0.552, 19.688], [9.592, 9.014, 18.564], [4.759, 3.805, 22.763], [8.599, 9.052, 22.28], [2.598, 2.673, 18.126], [1.473, 8.672, 19.588], [0.625, 2.057, 22.475], [4.76, 7.303, 22.764], [0.38, 1.265, 13.621], [5.624, 7.247, 19.022], [7.032, 7.278, 20.523], [9.807, 4.027, 20.448], [2.021, 3.284, 13.227], [1.849, 7.235, 15.371], [5.065, 5.188, 14.79], [1.1, 0.254, 15.201], [8.196, 3.405, 18.304], [4.642, 0.261, 20.575], [6.183, 5.968, 16.04], [1.627, 9.012, 14.642], [4.896, 6.27, 13.185], [4.532, 3.862, 20.674], [4.686, 9.566, 14.636], [3.918, 3.832, 15.35], [7.298, 4.507, 17.079], [0.561, 3.956, 16.83], [8.294, 7.894, 14.966], [8.083, 1.04, 16.622], [7.05, 5.779, 18.52], [4.357, 8.966, 18.603], [3.513, 6.499, 15.332], [2.675, 1.192, 15.489]]}, "run_times": ["melt and quench of 2 cells with the learned potential PET-MAD, 64 runs (164 atoms): 2,117 to 5,622 s each on 4 vCPUs (AMD EPYC, Intel Xeon).", "r²SCAN relaxation, 128 runs (164 atoms): 115 to 777 s each on 16 vCPUs (AMD EPYC, Intel Xeon).", "HSE06 single point, 4 runs (164 atoms): 643 to 810 s each on 16 vCPUs (AMD EPYC)."]}